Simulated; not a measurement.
{"formula": "ZnTe", "space_group": "F-43m", "property": "point defect", "of": {"defect": "interstitial Fe"}, "method": {"name": "r²SCAN+rVV10 supercell at one k-point, searched from several starting structures in PBEsol, corrected for its size, and set against HSE06's band edges, with the energies of the states that are stable or nearly so from a larger supercell of 128 atoms", "program": "VASP 6.6.1, with our DFT code for the band edges and the permittivity, and pydefect 0.10.1 for the correction", "known_error": "Twenty-nine levels of Ti to Cu, nearly all in tetrahedral semiconductors, were 0.2 eV from measured ones on average, but both in gaps of over 3.5 eV were 0.8 too high; formation energies were 0.5 eV off for Schottky and Frenkel pairs, nearly all in halides, and a like calculation of neutral oxygen vacancies was 0.8 eV off; those tests had no larger supercell."}, "notes": ["Charges from +4 to −4 were calculated, in a supercell of 54 atoms whose images lie 12.9 Å apart. There, at one mean-value k-point, away from Γ, VASP relaxed 48 defect structures with PBEsol, and then, with r²SCAN+rVV10, the best at each charge that the defect held. A relaxation stops, often at its first step in the second functional, once it is predicted to gain under 4 meV more in the first or 8 meV in the second, and that gain is counted. One that runs out of steps may have up to 50 meV left. The size correction (after Kumagai and Oba) uses a static permittivity of 10.3.", "The remaining notes are on the crystal's structure and ground state.", "The gap in r²SCAN+rVV10 is typically 20 to 30% too narrow, by our tests.", "With spin–orbit coupling a gap in r²SCAN+rVV10 is usually too narrow, so it needn't be nearer the real one than the gap without."], "caution": "Some of these results are doubtful; see the notes after them.", "values": {"host_band_gap_eV": 2.32, "stable_charges": [2, 1, 0, -1], "transition_levels": [{"charges": "+2/+1", "above_valence_band_eV": 0.16, "below_conduction_band_eV": 2.16}, {"charges": "+1/0", "above_valence_band_eV": 1.7, "below_conduction_band_eV": 0.62}, {"charges": "0/-1", "above_valence_band_eV": 2.06, "below_conduction_band_eV": 0.26}], "formation_energy_with_fermi_level_at_valence_band_top_eV": {"+2": 1.17, "+1": 1.32, "0": 3.03, "-1": 5.08, "-2": 7.89}, "formation_energy_with_fermi_level_in_mid_gap_eV": 2.48, "growth_for_these_energies": {"favours_the_defect": "most", "chemical_potentials_from_elements_at_0_K_eV": {"Fe": 0.0}, "in_equilibrium_with": ["elemental Fe"]}, "unpaired_electrons": {"+2": 4, "+1": 3, "0": 2, "-1": 3}, "capture_of_a_carrier": {"charge_before": 0, "captures": "hole", "zero_phonon_line_eV": 1.7, "relaxation_energy_eV": 0.21, "mean_phonon_energy_meV": 19, "huang_rhys_factor": 11.0, "classical_barrier_to_nonradiative_capture_eV": 2.64, "emission_peak_if_radiative_eV": 1.49, "emission_width_at_300_K_eV": 0.25}}, "structure": {"cell": {"a": 6.082}, "sites": [["Zn", "4a", 0, 0, 0], ["Te", "4c", 0.25, 0.25, 0.25]], "relaxed_in": "r²SCAN+rVV10", "starting_structure": "a measured one from the Crystallography Open Database"}, "ground_state": {"method": "r²SCAN+rVV10", "program": "our DFT code", "energy_above_hull_meV_per_atom": 0, "magnetic_order": "none"}, "notes_on_the_results": {"notes": ["Aligned by the mean electrostatic potential, HSE06's valence-band top lies 0.26 eV below r²SCAN+rVV10's, and its conduction-band bottom 0.22 eV above r²SCAN+rVV10's, whose gap is 1.84 eV with the supercell's settings. These values leave out spin–orbit coupling, which narrows the ground state's gap by 0.28 eV. Unless it is said below, a deep level stays put while those edges move, so its depth changes by that edge's shift.", "With r²SCAN+rVV10, VASP also relaxed the states that are stable or nearly so in a larger supercell, of 128 atoms whose images lie 17.2 Å apart, and corrected them likewise. That changed their energies by −0.01 eV at +2, 0.00 eV at +1, 0.00 eV at 0 and +0.04 eV at −1. The results include those changes, while the structures, the relaxation that follows a capture and any other state's energy are the first cell's. Counting from the valence-band top, the first cell alone gave (+2/+1) at 0.15 eV; (+1/0) at 1.70 eV; (0/−1) at 2.02 eV.", "At a charge of +2, with four unpaired electrons and 90% of the atoms' spin on one Fe, it has 4 Zn at 2.76 Å and 6 Te at 2.96 to 3.13 Å. At a charge of +1, with three unpaired electrons and 96% of the atoms' spin on one Fe, it has 4 Zn at 2.66 to 2.75 Å and 6 Te at 2.93 to 3.13 Å. At a charge of 0, with two unpaired electrons and 93% of the atoms' spin on one Fe, it has 4 Zn at 2.59 to 2.67 Å and 6 Te at 3.02 to 3.08 Å. At a charge of −1, with three unpaired electrons and 95% of the atoms' spin on one Fe, it has 4 Zn at 2.43 to 2.58 Å and 3 Te at 2.62 to 2.66 Å, and one Zn atom has moved 1.8 Å towards it.", "At a charge of 0 the defect can capture a hole from the valence-band top, which frees 1.70 eV. The atoms then move, by 2.6 amu^½ Å in mass-weighted distance, and give 0.21 eV to phonons, so the emission peaks at 1.49 eV. Of that relaxation, 0.08 eV is the correction for the cell's size, mostly for the ions' polarisation beyond it. The motion and its forces are only those within the cell. By the forces that set off that motion, the phonons' mean energy is 19 meV, and so the Huang–Rhys factor is 11. That makes the band 0.15 eV wide at half its height in the cold, and 0.25 eV at 300 K. The two states' parabolas cross 2.6 eV up, which is the classical barrier to capture without light. Any error in HSE06's gap passes into these energies. Stiff modes rule the phonons' mean energy, so the Huang–Rhys factor is a lower bound. This isn't the light of a transition within Fe's own d or f shells, which wasn't calculated. In our tests in GaN, this method's emission peaks were 0.15 to 0.9 eV too low.", "At a charge of −4 at least one starting structure didn't settle, or rearranged the whole cell, and is left out. Where Fe has a partly filled d or f shell, its levels are less sure, since r²SCAN misplaces such a shell. That near the valence-band top, and at so high a charge, (+2/+1) may not lie in the gap at all, given the error of the correction for the cell's size.", "With the Fermi level at the valence-band top, the formation energy is 4.21 eV at a charge of +4, 10.98 eV at −3 and 14.86 eV at −4. By these runs those charges are never stable, and in a larger cell the defect may not keep them.", "The level (+2/+1) lies inside r²SCAN's own valence band, and would leave the gap if it moved with that edge to HSE06's. Only its likeliest places were calculated, so a lower one may have been missed. Only the nearest neighbours are listed, so longer bonds may be left out.", "This defect has no settled list of stable charges in HSE06 or DD-RSH-CAM, so the functionals aren't compared on those, or on whether it has donor or acceptor levels. The one level that can be compared is (+2/+1): r²SCAN+rVV10 and HSE06 put it 7% and 14% of the way up their gaps, and differ by 7% of the gap. Levels that aren't settled in HSE06 or DD-RSH-CAM are left out of this comparison, and the functionals may differ more on those. These results aren't independent: each hybrid starts from r²SCAN+rVV10's structures and spins and tries no other charge, and r²SCAN+rVV10 takes HSE06's band edges.", "Across a series of dopants between the atoms in this crystal, r²SCAN+rVV10 and HSE06 mostly agree on the trend of the levels that both give as values. Among 5 dopants, 12 pairs of those levels have the same charges and lie at least 5% of the gap apart in some functional, and both put 11 of these pairs in the same order. That leaves out any level that one of them doesn't settle, on which they may agree less. DD-RSH-CAM has too few of those levels to be compared."]}, "run_times": {"this_property": ["Our DFT code, r²SCAN single point, 2 runs (2 atoms): 4 s (6×6×6 k-mesh) and 5 s (9×9×9 k-mesh) on 4 vCPUs (AMD EPYC).", "Our DFT code, r²SCAN single point with band energies, 3 runs (2 atoms): from 3 s (6×6×6 k-mesh, bands at 9 k-points) to 4 s (6×6×6 k-mesh, bands at 45 k-points) on 4 vCPUs (AMD EPYC), summing to 10 s.", "Our DFT code, HSE06 single point with band energies (2 atoms, 6×6×6 k-mesh, bands at 3 k-points): 14 s on 16 vCPUs (AMD EPYC).", "Our DFT code, r²SCAN DFPT Γ-point phonons, permittivity and Born charges with their ground state (2 atoms, 7×7×7 k-mesh, further k-points of its own for the field's response): 13 s on 4 vCPUs (AMD EPYC).", "pydefect, finite-size charge corrections, 57 runs: 1 to 3 s each on 4 vCPUs, summing to 2.1 min.", "Its runs, timed or not, include those on the perfect crystal, and any on an element, but not those behind its hull of competing phases."]}}